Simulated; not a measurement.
{"series": "Loss of CO from MCp(CO)(NCMe) as a neutral molecule, in the gas", "what_changes": "the central atom, M", "about": "These values are gathered from the members' own records, and the series may have further members that aren't given here. A pair of members is compared in the methods that have both. The methods disagree on it if two put it in opposite orders, each by more than any stated margin, and it's otherwise too close to tell if one is within that margin. Signs are counted likewise. A percentage is null where the mean size is within the margin. Agreement between methods doesn't show that they're right.", "quantities": [{"quantity": "the reaction's enthalpy at 298 K, in kJ/mol"}, {"quantity": "the length of the bond that breaks, in Å", "methods_and_checks": ["Relaxed in PBE0-D3(BJ), in the DFT code. On 33 measured gas-phase bond lengths, PBE0-D3(BJ) is off by a mean of 0.009 Å (0.5%), and passes the marks that were set beforehand."], "members": [{"member": "CoCp(CO)(NCMe)", "PBE0-D3(BJ)": 1.718}, {"member": "RhCp(CO)(NCMe)", "PBE0-D3(BJ)": 1.819}, {"member": "IrCp(CO)(NCMe)", "PBE0-D3(BJ)": 1.819}]}]}